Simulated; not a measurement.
{"formula": "Rb2HgF4", "space_group": "I4/mmm", "property": "lattice thermal conductivity", "of": {"temperature_K": 300}, "method": {"name": "harmonic phonons by finite displacements in r²SCAN", "program": "Our DFT code for the forces and phonopy 4.13 for the interpolation, with our own scripts for the force constants and sums", "known_error": "In our tests of r²SCAN, 11 of 136 crystals with a measured structure had an imaginary mode, and in 7 crystals whose lowest mode was at 20i to 73i cm⁻¹, VASP's lay within 9 cm⁻¹ of it."}, "notes": ["Wavevectors q are in the reciprocal axes of the conventional cell.", "The values leave out spin–orbit coupling.", "The remaining notes are on the crystal's structure and ground state.", "A real form can lie above another if it is made at high pressure or temperature. DFT can also misrank two forms, as r²SCAN puts rutile above anatase, and hcp Co above bcc.", "The gap of a halide in r²SCAN is typically 25 to 35% too narrow, by our tests.", "With spin–orbit coupling a gap in r²SCAN is usually too narrow, so it needn't be nearer the real one than the gap without."], "caution": "Some of these results are doubtful; see the notes after them.", "structure": {"cell": {"a": 4.582, "c": 13.748}, "sites": [["Rb", "4e", 0, 0, 0.3594], ["Hg", "2a", 0, 0, 0], ["F", "4c", 0, 0.5, 0], ["F", "4e", 0, 0, 0.1631]], "relaxed_in": "r²SCAN", "starting_structure": "a calculated one from the Materials Project"}, "values": {"conductivity_W_per_m_K": null}, "ground_state": {"method": "r²SCAN", "program": "our DFT code", "energy_above_hull_meV_per_atom": 6, "magnetic_order": "none"}, "notes_on_the_results": {"notes": ["No conductivity was calculated, since the Boltzmann equation needs every phonon to be real.", "There are imaginary modes at 9 of the 10 wavevectors that were calculated. The lowest calculated mode is 60i cm⁻¹ at q = (1/2, 1/2, 0). It has 77% of its kinetic energy on F and 23% on Rb, and moves the atoms mostly perpendicular to c. F moves furthest. So the crystal would distort at 0 K, unless zero-point motion prevents it. Heat can make such a structure stable, which harmonic phonons can't show.", "The remaining notes are on the crystal's structure and ground state.", "The crystal lies 6 meV per atom above another structure of this formula, one from our own calculations in space group Cmce."]}, "run_times": {"this_property": ["Our DFT code, r²SCAN single point, 9 runs (7 atoms, 256 k-points): 9 to 26 s each on 4 vCPUs (AMD EPYC), summing to 2.9 min.", "Our DFT code, r²SCAN single point, 40 runs: from 7 s (14 atoms, 128 k-points) to 27 s (28 atoms, 64 k-points) on 16 vCPUs (AMD EPYC), summing to 12 min.", "Our DFT code, r²SCAN DFPT permittivity and Born charges with their ground state (7 atoms, 75 k-points, further k-points of its own for the field's response): 13 s on 4 vCPUs (AMD EPYC).", "phonopy, phonon spectrum and thermal properties from given force constants (7 atoms): 2 s on 4 vCPUs (AMD EPYC).", "phonopy, phonon density of states from given force constants (7 atoms): 2 s on 4 vCPUs (AMD EPYC).", "Together these used 3.4 vCPU-hours."]}}